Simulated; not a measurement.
{"fragment": "AlCp", "formula": "AlC5H5", "abbreviations": {"Cp": "cyclopentadienyl, C5H5"}, "face": "Al₃Ti(110)", "about": "Part of a network of reactions for the thermal atomic layer deposition of Al3Ti on itself. The slab was cut from the crystal at rev-vdW-DF2's lattice (a = 3.833, c = 8.610 Å), and is 8.1 Å thick, with its lowest 57% of atoms held and Al outermost. In rev-vdW-DF2 it had the lowest surface energy of 23 endings of 9 low-index faces that aren't polar, each in its smallest cell, at chemical potentials midway between those of the film's equilibria with its two neighbouring solids. In rev-vdW-DF2's tests of this slab with Cl, CO and an adatom, a finer k-mesh than the energies' moved an energy of adsorption by up to 0.03 eV (1.9%), a wider cell (where the site was the same) by 0.007 eV (0.5%), and more held layers by 0.07 eV (4.5%), where the percentages are of those energies' mean size.", "method": "Plane-wave PAW DFT. rev-vdW-DF2 made the structures and vibrations, from starts that learned potentials proposed, and r²SCAN+rVV10, optB88-vdW and RPBE are single points on those structures. optB88-vdW is close kin to rev-vdW-DF2, so their agreement shows little, and RPBE has no dispersion, so it binds large fragments too weakly. A star marks what is adsorbed. Each fragment is alone in its cell on a clean face, where a film that grows is crowded and rough. Energies are electronic, with no zero-point energy unless they say so. The slab is Al66Ti18, with its lowest 48 atoms held, in a cell of 1.40 nm² by 25 Å, with a dipole correction. Its k-mesh is 2×2 shifted for structures and 3×3 shifted for energies, which are extrapolated from a Gaussian smearing of 0.2 eV. Each energy had a search for lower electronic states. rev-vdW-DF2's also tested for a magnet, and the other methods have spin only where it found one. Free molecules and solids were relaxed in rev-vdW-DF2 too, in cells and meshes of their own, and each method has one cutoff for them and the slab. Atoms count as bonded within 1.22 times the sum of their covalent radii plus 0.1 Å, and hollows of different stacking aren't told apart. Wavenumbers are with the slab held still, so by the reduced mass the stretch of a bond to one of its atoms is too low, by up to about half where that atom is much the lighter.", "search": "The learned potential PET-MAD relaxed 112 starts, which were made by docking it at random sites. It then tried 96 changes to the lowest. Another learned potential relaxed 144 more starts. DFT relaxed 4 of the proposed structures.", "known_errors": ["Against 9 binding energies of H, O and small molecules on Ru, Rh and Ir, derived from measurements, the mean absolute error was 0.33 eV (29% of the mean size) in rev-vdW-DF2, 0.49 (43%) in r²SCAN+rVV10, 0.33 (29%) in optB88-vdW and 0.29 (25%) in RPBE. In rev-vdW-DF2, all of them were too strong. RPBE's error is mostly that of NH₃ and two alkanes, which it binds too weakly or not at all. In rev-vdW-DF2, 7 differences between them of over 0.2 eV (0.61 on average) were 25% off, and 100% had the right sign. So rev-vdW-DF2 missed our pass mark (0.2 eV and 25%, with differences under 50% off and 85% right in sign). Trends between faces are barely tested. No measured case had a halogen, a precursor or a large ligand, or was on Mo or a compound.", "In all 26 whole reactions that were checked against tabulated enthalpies (of metal halides, carbonyls and RuO₄), all four methods put the way from the gaseous precursor to the film too far uphill, by a mean 1.6 to 1.9 eV a molecule (47% to 57% of the mean size). Their spread doesn't show this error, and how it's shared among the steps is unknown.", "A random 75 early fragments were searched again, about three times as hard and from another seed. In rev-vdW-DF2 that found a state over 0.1 eV lower (3% of a mean formation energy) in 6 of them, by at most 0.8 eV. The larger ones among them had had about 50 to 65 starts on PET-MAD, where later ones have 112."], "adsorption_energy_eV": {"reaction": "AlCp(g) → Al(Cp)*", "rev-vdW-DF2": -1.94, "r²SCAN+rVV10": -2.32, "optB88-vdW": -1.86, "RPBE": -1.3, "range": "1.02 eV, 55% of their mean size (0.46 eV without RPBE)", "signs": "agree"}, "formation_energy_eV": {"reaction": "Al(solid) + 5 CH4(g) → Al(Cp)* + 7.5 H2(g)", "rev-vdW-DF2": 4.79, "r²SCAN+rVV10": 5.42, "optB88-vdW": 4.73, "RPBE": 5.92, "range": "1.19 eV, 23% of their mean size (0.69 eV without RPBE)", "signs": "agree"}, "desorption": {"about": "Whole, by detailed balance with an ideal gas, assuming that every collision sticks with no barrier, on 15 sites a nm². It may react sooner. The adsorbate's atoms vibrate harmonically on a rigid slab, with imaginary modes and those under 50 cm⁻¹ raised to that, which understates the entropy of what is loosely bound.", "°C": [200, 300, 400], "rev-vdW-DF2_zero_point_change_on_adsorbing_eV": 0.03, "free_energy_of_adsorption_at_10_Pa_eV": {"rev-vdW-DF2": [-0.71, -0.47, -0.24], "r²SCAN+rVV10": [-1.1, -0.86, -0.62], "optB88-vdW": [-0.63, -0.39, -0.16], "RPBE": [-0.08, 0.16, 0.4]}, "log10_rate_constant_per_s": {"rev-vdW-DF2": [-3.7, -0.3, 2.1], "r²SCAN+rVV10": [-7.8, -3.7, -0.8], "optB88-vdW": [-2.8, 0.4, 2.7], "RPBE": [3.1, 5.3, 6.8], "range": [10.9, 9.0, 7.6], "range_without_RPBE": [5.0, 4.1, 3.5]}}, "in_rev-vdW-DF2": {"bonded": "Al to 4 Al and 1 Ti", "bonds_to_the_slab_Å": {"Al1–Ti(s)": [2.59], "Al1–Al(s)": [2.96, 2.96, 2.97, 2.98]}, "own_bonds_Å": {"Al1–C2": 2.29, "Al1–C4": 2.29, "C2–C4": 1.42, "Al1–C6": 2.29, "C4–C6": 1.42, "Al1–C8": 2.28, "C6–C8": 1.42, "Al1–C10": 2.28, "C2–C10": 1.42, "C8–C10": 1.43}, "bader_charge_e": 0.03, "bader_charges_e": {"Al1": 0.8, "C2": -0.21, "C4": -0.22, "C6": -0.21, "C8": -0.22, "C10": -0.22}, "work_function_eV": {"clean": 4.3, "with_it": 3.82}, "d_band_centre_of_the_bonded_atoms_when_clean_eV": 1.23, "largest_move_of_a_slab_atom_Å": 0.09, "wavenumbers_cm-1": "28 42 44 111 132 151 216 217 413 589 590 782 785 810 836 836 875 879 1000 1002 1050 1051 1113 1244 1336 1337 1414 1415 3127 3128 3141 3141 3150", "poses_and_their_eV_above_it_on_the_structures_mesh": [["Al to 4 Al and 1 Ti", 0.0], ["Al to 5 Al and 1 Ti", 0.45]], "structure_Å": "Al1 0.00 0.00 1.37; C2 -0.41 1.15 3.30; H3 -0.73 2.19 3.27; C4 -1.26 0.01 3.27; H5 -2.35 0.03 3.21; C6 -0.44 -1.15 3.30; H7 -0.79 -2.18 3.27; C8 0.92 -0.73 3.32; H9 1.79 -1.38 3.33; C10 0.94 0.70 3.33; H11 1.83 1.32 3.33; Ti(s) 0.02 0.00 -1.23; Al(s) -1.38 -2.20 -0.06; Al(s) 1.42 2.20 -0.05; Al(s) 1.42 -2.19 -0.05; Al(s) -1.37 2.20 -0.06"}, "run_times": ["a search for a fragment's poses with the learned potential PET-MAD (95 atoms): 667 s on 16 vCPUs (Intel Xeon).", "relaxations with a learned potential, and not DFT (95 atoms): 23 s on one shared H100.", "rev-vdW-DF2 relaxation of a slab, 5 runs (84 to 95 atoms): 22 to 786 s each on 16 vCPUs (AMD EPYC, Intel Xeon).", "rev-vdW-DF2 single point on a slab, with a search for lower electronic states, 3 runs (84 to 95 atoms): 16 to 454 s each on 16 vCPUs (AMD EPYC, Intel Xeon).", "r²SCAN+rVV10 single point on a slab, with a search for lower electronic states, 2 runs (84 to 95 atoms): 87 to 280 s each on 16 vCPUs (AMD EPYC, Intel Xeon).", "optB88-vdW single point on a slab, with a search for lower electronic states, 2 runs (84 to 95 atoms): 23 to 35 s each on 16 vCPUs (AMD EPYC).", "RPBE single point on a slab, with a search for lower electronic states, 2 runs (84 to 95 atoms): 21 to 78 s each on 16 vCPUs (AMD EPYC, Intel Xeon).", "rev-vdW-DF2 force constants of an adsorbate by finite differences in the DFT code, 2 runs (95 atoms): 387 to 502 s each on 16 vCPUs (AMD EPYC)."]}